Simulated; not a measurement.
{"formula": "Cs6Ag2O", "space_group": "P6_3mc", "property": "electric field gradients and quadrupole couplings", "method": {"name": "r²SCAN", "program": "dft", "known_error": "In our tests on 74 crystals, 83 quadrupole couplings of various elements lay typically 10% from the measured ones, and within 25% four times in five, though small ones can be far off."}, "notes": ["The gradients are for atoms at rest. Vzz is the tensor's principal value of largest size. A coupling is the size of eQVzz/h, for the isotope's tabulated quadrupole moment Q (Stone, IAEA, INDC(NDS)-0833, 2021). A site's number counts its element's sites in the structure's order."], "caution": "Some of these results are doubtful; see the notes after them.", "values": {"sites": {"Cs1": {"Vzz_1e21_V_per_m2": -9.98, "asymmetry": 0.29, "isotope": "133Cs", "quadrupole_coupling_size_MHz": 0.828, "highest_NQR_line_MHz": 0.176}, "Cs2": {"Vzz_1e21_V_per_m2": -9.22, "asymmetry": 0.06, "isotope": "133Cs", "quadrupole_coupling_size_MHz": 0.764, "highest_NQR_line_MHz": 0.164}, "Ag1": {"Vzz_1e21_V_per_m2": null}, "Ag2": {"Vzz_1e21_V_per_m2": -2.31, "asymmetry": 0.0}, "O": {"Vzz_1e21_V_per_m2": 0.01}}}, "structure": {"cell": {"a": 8.443, "c": 14.546}, "sites": [["Cs", "6c", 0.1693, 0.8307, 0], ["Cs", "6c", 0.4899, 0.5101, 0.2212], ["Ag", "2a", 0, 0, 0.2171], ["Ag", "2b", "1/3", "2/3", 0.4935], ["O", "2b", "1/3", "2/3", 0.1056]], "relaxed_in": "r²SCAN", "starting_structure": "a calculated one from the Alexandria database"}, "ground_state": {"method": "r²SCAN", "program": "dft", "energy_above_hull_meV_per_atom": 79, "magnetic_order": "none"}, "notes_on_the_results": {"notes": ["In 10²¹ V/m², Vzz comes out as −0.03 (asymmetry 0.00) at Ag1. That isn't given as a value, since it changes much with the k-points.", "At O, a coarser mesh of k-points changes the gradient by 138%.", "By Löwdin's projections, O's p orbital along the axis of Vzz holds 1.64 electrons, and the two across it 1.63 each on average. These counts move charge from anions to cations, so they compare only between sites with like neighbours, and to about 0.03 electron. In our tests an imbalance of under 0.2 electron followed the gradient poorly.", "At Cs1, Cs2 and Ag2, a coarser mesh of k-points may change the gradient by up to a quarter, or by 0.04 × 10²¹ V/m² where it is small.", "At O the asymmetry comes out as 0.00, with Vzz along c, and 17O's coupling and highest NQR line as 0.0049 and 0.0015 MHz. Only Vzz is given as a value, and it shows only that the gradient is near zero, since in a metal so small a one may be mostly the k-mesh's noise."]}, "run_times": {"this_property": ["r²SCAN single point with electric field gradients, 2 runs (18 atoms): 12 s (144 k-points) and 46 s (320 k-points) on 16 vCPUs.", "r²SCAN single point (18 atoms, 144 k-points): 57 s on 16 vCPUs (Intel Xeon).", "Together these used 31 vCPU-minutes."]}}